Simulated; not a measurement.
{"material": "In₀.₁₂₅Al₀.₅₆₂₅Ga₀.₃₁₂₅N/AlN on GaN(0001)", "family": "junctions of wurtzite nitrides and oxides", "design": {"substrate": "GaN", "face": "0001", "first": "In0.125Al0.5625Ga0.3125N", "second": "AlN"}, "junction": "In₀.₁₂₅Al₀.₅₆₂₅Ga₀.₃₁₂₅N/AlN on GaN(0001)", "substrate": "GaN", "face": "0001", "method": "VASP. Each layer is strained to the substrate's lattice and relaxed in r²SCAN+rVV10. Its band edges are HSE06's, plus the shift that spin–orbit coupling gives the valence edge in r²SCAN. A superlattice of the two, relaxed in r²SCAN, lines them up. An alloy's conduction edge is the centre of its lowest unfolded valley.", "check_against_measurements": {"summary": "Against ten measured wurtzite junctions, all with GaN or ZnO as one side, changes in the barrier for holes were worse than predicting none. That comes from ScAlN on GaN, which missed a second-hand value (Jin et al., 2020, as quoted by Lonergan et al., 2026) by 0.79 eV. Our DFT code gives the same barrier within 0.01, and the cause is unchecked. Scandium was left out of these rules after that was seen. The other nine missed by 0.07 on average, where their measured barriers average only 0.11 and none is over 0.25, so they miss the bar too. Of four barriers for electrons, two came out at about half the measured value, and one at over twice it. Larger barriers are unchecked, and the gaps weren't scored.", "properties": {"barrier for electrons": {"bar": "missed, with only four measured junctions against the six needed, which were 0.18 eV off on barriers that average 0.33", "least_change_taken_as_resolved": "0.35 eV"}, "barrier for holes": {"bar": "missed, with an error in a change of 0.25 eV, or 0.09 without one junction with scandium, where predicting no change has 0.17 and the bar is half of that", "least_change_taken_as_resolved": "0.35 eV"}}, "failed": {"barrier for holes, counting one junction with scandium, which was then left out of the family": "an error in a change of 0.25 eV, against a bar of 0.09 and 0.17 for predicting no change"}}, "limits": "The atoms are at rest and the interfaces abrupt. Each layer is taken as coherent and uniform, whether or not it could be grown so. This method's gaps are mostly too small, by up to about 0.3 eV in cubic III–V compounds, 0.5 in cubic II–VI ones and 0.9 in ZnO, so it can close a narrow gap that is really open. On this polar face the layers' polarisation gives them fields. The barriers are the steps at the interfaces, without those. An alloy's small cell can split its top valence bands without any strain, which lifts its valence edge. The small cell also mixes the valleys, so the conduction edge can lie 0.3 eV above the cell's lowest level, and is then uncertain by about 0.1. The line-up is the mean over two cuts of the alloy's cell, of which the first is shown.", "definition": "A barrier is the step in energy that a carrier meets in passing from the first layer into the second, as the mean of the superlattice's two interfaces. For electrons it is the second layer's conduction edge less the first's, and for holes the first layer's valence edge less the second's.", "barriers_eV": {"HSE06": {"electrons": 1.108, "holes": 0.187}, "HSE06 with spin–orbit coupling": {"electrons": 1.108, "holes": 0.195}}, "alignment_as_calculated": "of type I, with both carriers in the first layer, though its smaller barrier is near enough to zero for the method's error to change the type", "fields_along_0001_in_the_superlattices_layers_MV_per_cm": [-4.4, 5.3], "first_layer": {"material": "In0.125Al0.5625Ga0.3125N", "cell": "one special quasirandom structure of 32 atoms", "unstrained_a_by_Vegards_law_A": 3.182, "mean_strain_in_plane_percent": 0.0, "strain_along_growth_axis_percent": 0.22, "mean_tensile_stress_in_plane_GPa": 0.3, "mean_bond_lengths_A": {"Al–N": 1.904, "Ga–N": 1.956, "In–N": 2.098}, "band_gap_eV": {"HSE06": 3.785, "HSE06 with spin–orbit coupling": 3.778}, "HSE06_valleys_above_conduction_edge_eV": {"Γ": [0.0], "U": [1.83, 1.78, 1.78], "K": [2.33], "M": [2.65, 2.63, 2.63]}, "r2SCAN_splitting_of_top_two_valence_bands_by_strain_and_the_cells_low_symmetry_eV": 0.016, "structure_before_relaxing": {"cell_A": [[6.364, 0.0, 0.0], [-3.182, 5.511, 0.0], [0.0, 0.0, 10.258]], "symbols": ["Al", "N", "In", "N", "Al", "N", "Ga", "N", "Al", "N", "Ga", "N", "Al", "N", "Al", "N", "Al", "N", "Al", "N", "In", "N", "Ga", "N", "Al", "N", "Al", "N", "Ga", "N", "Ga", "N"], "positions_A": [[0.0, 1.837, 1.282], [0.0, 1.837, 3.206], [1.591, 0.919, 3.847], [1.591, 0.919, 0.641], [0.0, 1.837, 6.411], [0.0, 1.837, 8.335], [1.591, 0.919, 8.976], [1.591, 0.919, 5.77], [-1.591, 4.593, 1.282], [-1.591, 4.593, 3.206], [0.0, 3.674, 3.847], [0.0, 3.674, 0.641], [-1.591, 4.593, 6.411], [-1.591, 4.593, 8.335], [0.0, 3.674, 8.976], [0.0, 3.674, 5.77], [3.182, 1.837, 1.282], [3.182, 1.837, 3.206], [4.773, 0.919, 3.847], [4.773, 0.919, 0.641], [3.182, 1.837, 6.411], [3.182, 1.837, 8.335], [4.773, 0.919, 8.976], [4.773, 0.919, 5.77], [1.591, 4.593, 1.282], [1.591, 4.593, 3.206], [3.182, 3.674, 3.847], [3.182, 3.674, 0.641], [1.591, 4.593, 6.411], [1.591, 4.593, 8.335], [3.182, 3.674, 8.976], [3.182, 3.674, 5.77]]}, "structure_after_relaxing": {"cell_A": [[6.364, 0.0, 0.0], [-3.182, 5.511, 0.0], [0.0, 0.0, 10.281]], "symbols": ["Al", "N", "In", "N", "Al", "N", "Ga", "N", "Al", "N", "Ga", "N", "Al", "N", "Al", "N", "Al", "N", "Al", "N", "In", "N", "Ga", "N", "Al", "N", "Al", "N", "Ga", "N", "Ga", "N"], "positions_A": [[-0.016, 1.857, 1.245], [-0.123, 1.888, 3.109], [1.574, 0.909, 3.827], [1.582, 0.913, 0.736], [-0.014, 1.833, 6.445], [-0.021, 1.874, 8.361], [1.561, 0.901, 9.037], [1.471, 0.849, 5.945], [-1.582, 4.569, 1.245], [-1.608, 4.461, 3.109], [-0.011, 3.668, 3.834], [0.009, 3.679, 0.617], [-1.601, 4.583, 6.445], [-1.569, 4.557, 8.361], [-0.004, 3.672, 8.989], [-0.037, 3.653, 5.823], [3.198, 1.846, 1.262], [3.302, 1.906, 3.164], [4.791, 0.925, 3.774], [4.78, 0.902, 0.718], [3.22, 1.859, 6.448], [3.179, 1.836, 8.558], [4.786, 0.898, 9.052], [4.915, 0.893, 5.673], [1.581, 4.587, 1.283], [1.613, 4.605, 3.192], [3.196, 3.686, 3.774], [3.171, 3.688, 0.718], [1.609, 4.603, 6.377], [1.557, 4.573, 8.361], [3.171, 3.696, 9.052], [3.231, 3.81, 5.673]]}}, "second_layer": {"material": "AlN", "cell": "four atoms", "unstrained_a_by_Vegards_law_A": 3.102, "mean_strain_in_plane_percent": 2.58, "strain_along_growth_axis_percent": -1.56, "mean_tensile_stress_in_plane_GPa": 11.5, "mean_bond_lengths_A": {"Al–N": 1.913}, "band_gap_eV": {"HSE06": 5.08, "HSE06 with spin–orbit coupling": 5.08}, "HSE06_valleys_above_conduction_edge_eV": {"Γ": [0.0], "U": [1.04, 1.04, 1.04], "K": [1.26], "M": [1.55, 1.55, 1.55]}, "r2SCAN_splitting_of_top_two_valence_bands_eV": 0.531, "structure_before_relaxing": {"cell_A": [[3.182, 0.0, 0.0], [-1.591, 2.756, 0.0], [0.0, 0.0, 4.895]], "symbols": ["Al", "N", "Al", "N"], "positions_A": [[0.0, 1.837, 1.224], [0.0, 1.837, 3.059], [1.591, 0.919, 3.671], [1.591, 0.919, 0.612]]}, "structure_after_relaxing": {"cell_A": [[3.182, 0.0, 0.0], [-1.591, 2.756, 0.0], [0.0, 0.0, 4.892]], "symbols": ["Al", "N", "Al", "N"], "positions_A": [[0.0, 1.837, 1.189], [-0.0, 1.837, 3.092], [1.591, 0.919, 3.635], [1.591, 0.919, 0.646]]}}, "superlattice_before_relaxing": {"cell_A": [[6.364, 0.0, 0.0], [-3.182, 5.511, 0.0], [0.0, 0.0, 30.098]], "symbols": ["Al", "N", "In", "N", "Al", "N", "Ga", "N", "Al", "N", "Ga", "N", "Al", "N", "Al", "N", "Al", "N", "Al", "N", "In", "N", "Ga", "N", "Al", "N", "Al", "N", "Ga", "N", "Ga", "N", "Al", "N", "In", "N", "Al", "N", "Ga", "N", "Al", "N", "Al", "N", "Al", "N", "Al", "N", "Al", "N", "Al", "N", "Al", "N", "Al", "N", "Al", "N", "Al", "N", "Al", "N", "Al", "N", "Al", "N", "Al", "N", "Al", "N", "Al", "N", "Al", "N", "Al", "N", "Al", "N", "Al", "N", "Al", "N", "Al", "N", "Al", "N", "Al", "N", "Al", "N", "Al", "N", "Al", "N", "Al", "N"], "positions_A": [[-0.016, 1.857, 1.245], [-0.123, 1.888, 3.109], [1.574, 0.909, 3.827], [1.582, 0.913, 0.736], [-0.014, 1.833, 6.445], [-0.021, 1.874, 8.361], [1.561, 0.901, 9.037], [1.471, 0.849, 5.945], [-1.582, 4.569, 1.245], [-1.608, 4.461, 3.109], [-0.011, 3.668, 3.834], [0.009, 3.679, 0.617], [-1.601, 4.583, 6.445], [-1.569, 4.557, 8.361], [-0.004, 3.672, 8.989], [-0.037, 3.653, 5.823], [3.198, 1.846, 1.262], [3.302, 1.906, 3.164], [4.791, 0.925, 3.774], [4.78, 0.902, 0.718], [3.22, 1.859, 6.448], [3.179, 1.836, 8.558], [4.786, 0.898, 9.052], [4.915, 0.893, 5.673], [1.581, 4.587, 1.283], [1.613, 4.605, 3.192], [3.196, 3.686, 3.774], [3.171, 3.688, 0.718], [1.609, 4.603, 6.377], [1.557, 4.573, 8.361], [3.171, 3.696, 9.052], [3.231, 3.81, 5.673], [-0.016, 1.857, 11.526], [-0.123, 1.888, 13.39], [1.574, 0.909, 14.108], [1.582, 0.913, 11.017], [-1.582, 4.569, 11.526], [-1.608, 4.461, 13.39], [-0.011, 3.668, 14.115], [0.009, 3.679, 10.898], [3.198, 1.846, 11.543], [3.302, 1.906, 13.445], [4.791, 0.925, 14.055], [4.78, 0.902, 10.999], [1.581, 4.587, 11.564], [1.613, 4.605, 13.473], [3.196, 3.686, 14.055], [3.171, 3.688, 10.999], [0.0, 1.837, 16.61], [0.0, 1.837, 18.513], [1.591, 0.919, 19.056], [1.591, 0.919, 16.067], [0.0, 1.837, 21.502], [0.0, 1.837, 23.405], [1.591, 0.919, 23.949], [1.591, 0.919, 20.959], [0.0, 1.837, 26.395], [0.0, 1.837, 28.298], [1.591, 0.919, 28.841], [1.591, 0.919, 25.852], [-1.591, 4.593, 16.61], [-1.591, 4.593, 18.513], [0.0, 3.674, 19.056], [0.0, 3.674, 16.067], [-1.591, 4.593, 21.502], [-1.591, 4.593, 23.405], [0.0, 3.674, 23.949], [0.0, 3.674, 20.959], [-1.591, 4.593, 26.395], [-1.591, 4.593, 28.298], [0.0, 3.674, 28.841], [0.0, 3.674, 25.852], [3.182, 1.837, 16.61], [3.182, 1.837, 18.513], [4.773, 0.919, 19.056], [4.773, 0.919, 16.067], [3.182, 1.837, 21.502], [3.182, 1.837, 23.405], [4.773, 0.919, 23.949], [4.773, 0.919, 20.959], [3.182, 1.837, 26.395], [3.182, 1.837, 28.298], [4.773, 0.919, 28.841], [4.773, 0.919, 25.852], [1.591, 4.593, 16.61], [1.591, 4.593, 18.513], [3.182, 3.674, 19.056], [3.182, 3.674, 16.067], [1.591, 4.593, 21.502], [1.591, 4.593, 23.405], [3.182, 3.674, 23.949], [3.182, 3.674, 20.959], [1.591, 4.593, 26.395], [1.591, 4.593, 28.298], [3.182, 3.674, 28.841], [3.182, 3.674, 25.852]]}, "superlattice_after_relaxing": {"cell_A": [[6.364, 0.0, 0.0], [-3.182, 5.511, 0.0], [0.0, 0.0, 30.098]], "symbols": ["Al", "N", "In", "N", "Al", "N", "Ga", "N", "Al", "N", "Ga", "N", "Al", "N", "Al", "N", "Al", "N", "Al", "N", "In", "N", "Ga", "N", "Al", "N", "Al", "N", "Ga", "N", "Ga", "N", "Al", "N", "In", "N", "Al", "N", "Ga", "N", "Al", "N", "Al", "N", "Al", "N", "Al", "N", "Al", "N", "Al", "N", "Al", "N", "Al", "N", "Al", "N", "Al", "N", "Al", "N", "Al", "N", "Al", "N", "Al", "N", "Al", "N", "Al", "N", "Al", "N", "Al", "N", "Al", "N", "Al", "N", "Al", "N", "Al", "N", "Al", "N", "Al", "N", "Al", "N", "Al", "N", "Al", "N", "Al", "N"], "positions_A": [[-0.013, 1.852, 1.221], [-0.123, 1.881, 3.094], [1.576, 0.91, 3.804], [1.6, 0.924, 0.71], [-0.015, 1.835, 6.422], [-0.024, 1.874, 8.35], [1.555, 0.898, 9.013], [1.468, 0.848, 5.934], [-1.584, 4.574, 1.221], [-1.614, 4.465, 3.094], [-0.011, 3.668, 3.791], [0.014, 3.682, 0.667], [-1.601, 4.581, 6.422], [-1.571, 4.553, 8.35], [-0.007, 3.67, 8.975], [-0.039, 3.652, 5.802], [3.206, 1.851, 1.255], [3.306, 1.909, 3.161], [4.793, 0.924, 3.756], [4.772, 0.913, 0.675], [3.217, 1.857, 6.425], [3.174, 1.833, 8.549], [4.783, 0.894, 9.028], [4.913, 0.892, 5.663], [1.593, 4.594, 1.255], [1.621, 4.61, 3.176], [3.197, 3.689, 3.756], [3.177, 3.677, 0.675], [1.604, 4.6, 6.351], [1.551, 4.57, 8.35], [3.166, 3.695, 9.028], [3.229, 3.809, 5.664], [-0.024, 1.85, 11.511], [-0.133, 1.877, 13.39], [1.589, 0.917, 14.065], [1.575, 0.91, 11.009], [-1.592, 4.566, 11.511], [-1.623, 4.457, 13.39], [-0.011, 3.668, 14.077], [0.004, 3.677, 10.899], [3.195, 1.845, 11.503], [3.304, 1.907, 13.403], [4.766, 0.93, 14.05], [4.777, 0.898, 10.983], [1.582, 4.588, 11.546], [1.62, 4.609, 13.471], [3.189, 3.663, 14.05], [3.167, 3.688, 10.983], [-0.02, 1.839, 16.629], [-0.015, 1.842, 18.521], [1.592, 0.919, 19.045], [1.588, 0.917, 16.202], [0.004, 1.837, 21.52], [0.003, 1.838, 23.418], [1.593, 0.92, 23.978], [1.593, 0.92, 20.953], [0.004, 1.837, 26.435], [0.006, 1.837, 28.333], [1.598, 0.923, 28.899], [1.594, 0.92, 25.873], [-1.6, 4.575, 16.629], [-1.595, 4.578, 18.521], [0.002, 3.676, 19.071], [-0.005, 3.671, 16.054], [-1.589, 4.596, 21.52], [-1.589, 4.595, 23.418], [0.001, 3.675, 23.978], [0.005, 3.677, 20.967], [-1.589, 4.596, 26.435], [-1.588, 4.598, 28.333], [0.009, 3.68, 28.877], [0.001, 3.675, 25.875], [3.198, 1.846, 16.617], [3.197, 1.846, 18.513], [4.773, 0.917, 19.079], [4.771, 0.922, 15.984], [3.18, 1.836, 21.523], [3.183, 1.838, 23.42], [4.776, 0.921, 23.978], [4.773, 0.915, 20.972], [3.184, 1.838, 26.432], [3.184, 1.838, 28.328], [4.774, 0.916, 28.882], [4.776, 0.922, 25.874], [1.597, 4.596, 16.575], [1.595, 4.595, 18.488], [3.18, 3.675, 19.079], [3.184, 3.671, 15.984], [1.592, 4.593, 21.533], [1.593, 4.594, 23.427], [3.186, 3.675, 23.978], [3.179, 3.676, 20.972], [1.595, 4.595, 26.426], [1.596, 4.596, 28.317], [3.18, 3.676, 28.882], [3.187, 3.675, 25.874]]}, "run_times": ["r²SCAN+rVV10 relaxation of a strained layer in VASP, 2 runs (4 to 32 atoms): 103 to 1,308 s each on 16 vCPUs (AMD EPYC, Intel Xeon).", "r²SCAN and HSE06 levels of a strained layer in VASP, 2 runs (4 to 32 atoms): 64 to 1,293 s each on 16 vCPUs (Intel Xeon).", "r²SCAN levels of a strained layer, without and with spin–orbit coupling, in VASP, 2 runs (4 to 32 atoms): 24 to 773 s each on 16 vCPUs (Intel Xeon).", "r²SCAN relaxation of the superlattice in VASP, 2 runs (96 atoms): 1,025 to 1,314 s each on 60 vCPUs (AMD EPYC)."]}